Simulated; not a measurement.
{"formula": "Zr(HPO3)2", "space_group": "P-3", "property": "Seebeck coefficient against doping and temperature", "of": {"carriers": "electrons"}, "method": {"name": "Boltzmann equation at a constant relaxation time, on r²SCAN's bands with spin–orbit coupling and without rVV10", "program": "The DFT code and BoltzTraP2 26.3.1", "known_error": "In our only tests with gaps over 1 eV in r²SCAN, on three oxides and TiCoSb, whose gaps reach 2.2 eV, it fell short of all 14 measured coefficients, typically by a third."}, "notes": ["BoltzTraP2 interpolated the bands from 90 k-points that symmetry leaves distinct, and misses further points near the edges by about 1 meV.", "Each mass is that of one parabolic band with as many electrons and the same conductivity or Seebeck coefficient.", "The values without an axis are for grains of all orientations side by side.", "While one sign of carrier conducts, the coefficient depends on how the relaxation time changes with energy, and not on its length. The second set of values has scattering in proportion to the density of states, which in doped crystals missed measurements by more, nearly always falling short, and sometimes had the wrong sign.", "Doping only moves the Fermi level in the static crystal's bands, which is crude at 10²¹ per cm³. Phonon drag and polarons are left out, and whether the crystal can be so doped or so heated isn't calculated.", "The remaining notes are on the crystal's structure and ground state.", "The gap in r²SCAN+rVV10 is typically 20 to 30% too narrow, by our tests."], "caution": "Some of these results are doubtful; see the notes after them.", "values": {"net_doping_per_cm3": [1e+18, 1e+19, 1e+20, 1e+21], "seebeck_coefficient_microvolt_per_K": {"300 K": [-545, -348, -168, -57], "600 K": [-666, -468, -278, -136], "900 K": [-758, -560, -365, -197]}, "seebeck_coefficient_with_scattering_by_density_of_states_microvolt_per_K": {"300 K": [-478, -283, -107, 2], "600 K": [-578, -381, -189, -31], "900 K": [-652, -454, -258, -82]}, "seebeck_coefficient_by_axis_microvolt_per_K": {"a": {"300 K": [-547, -351, -170, -59], "600 K": [-669, -472, -282, -139], "900 K": [-761, -563, -368, -199]}, "c": {"300 K": [-524, -327, -142, -18], "600 K": [-618, -420, -228, -84], "900 K": [-708, -510, -316, -158]}}, "conductivity_over_relaxation_time_1e18_per_ohm_m_s": {"300 K": [0.021, 0.21, 1.9, 13], "600 K": [0.015, 0.15, 1.4, 10], "900 K": [0.01, 0.1, 1.0, 8.2]}, "conductivity_over_relaxation_time_by_axis_1e18_per_ohm_m_s": {"a": {"300 K": [0.028, 0.28, 2.7, 18], "600 K": [0.021, 0.21, 2.0, 15], "900 K": [0.014, 0.14, 1.4, 12]}, "c": {"300 K": [0.0062, 0.061, 0.53, 1.8], "600 K": [0.0034, 0.034, 0.31, 1.5], "900 K": [0.0018, 0.018, 0.17, 1.2]}}, "fermi_level_above_the_conduction_band_bottom_eV": {"300 K": [-0.1, -0.04, 0.04, 0.18], "600 K": [-0.27, -0.15, -0.02, 0.13], "900 K": [-0.48, -0.3, -0.12, 0.08]}, "conductivity_mass_in_electron_masses": {"300 K": [1.4, 1.4, 1.4, 2.2], "600 K": [1.9, 1.9, 2.0, 2.7], "900 K": [2.7, 2.8, 2.8, 3.4]}, "seebeck_mass_in_electron_masses": {"300 K": [1.5, 1.5, 1.6, 1.9], "600 K": [1.9, 1.9, 2.0, 2.7], "900 K": [2.6, 2.6, 2.6, 3.1]}, "highest_power_factor_over_relaxation_time_1e10_W_per_m_K2_s": {"300 K": 5.7, "600 K": 19, "900 K": 32}, "doping_at_that_power_factor_per_cm3": {"300 K": 2e+20, "600 K": 1e+21, "900 K": 1e+21}, "seebeck_coefficient_at_that_power_factor_microvolt_per_K": {"300 K": -129, "600 K": -136, "900 K": -197}, "gap_of_these_bands_eV": 5.03}, "structure": {"cell": {"a": 5.433, "c": 5.295}, "sites": [["Zr", "1a", 0, 0, 0], ["H", "2d", "1/3", "2/3", 0.4294], ["P", "2d", "1/3", "2/3", 0.6927], ["O", "6g", 0.1452, 0.3597, 0.7771]], "relaxed_in": "r²SCAN+rVV10", "starting_structure": "a calculated one from the Materials Project"}, "ground_state": {"method": "r²SCAN+rVV10", "program": "dft", "energy_above_hull_meV_per_atom": 0, "magnetic_order": "none"}, "notes_on_the_results": {"notes": ["The bands have a gap of 5.03 eV, against a gap of 5.03 eV without spin–orbit coupling.", "Within 0.3 eV of their bottom, the conduction bands have minima at Γ (one valley) and at M (3 valleys, 0.26 eV higher). Valleys with a barrier of under 15 meV between them count as one.", "The highest power factor is sought among the dopings of 10¹⁷ to 10²¹ per cm³ that give the coefficient the carriers' own sign, and leave the Fermi level within 0.5 eV of the gap. At 600 and 900 K it is still rising at one of those limits."]}, "run_times": {"this_property": ["r²SCAN single point, 2 runs (11 atoms): 6 s (81 k-points) and 8 s (324 k-points) on 4 vCPUs (AMD EPYC).", "r²SCAN single point with band energies, 2 runs (11 atoms, 81 k-points): 7 s (bands at 13 k-points) and 11 s (bands at 90 k-points) on 4 vCPUs (AMD EPYC).", "r²SCAN+SOC single point with band energies, 2 runs (11 atoms, 81 k-points): 6 s (bands at 58 k-points) and 7 s (bands at 56 k-points) on 16 vCPUs (AMD EPYC).", "BoltzTraP2, band interpolation and Boltzmann transport (11 atoms, 9 bands, 90 irreducible k-points): 5 s on 4 vCPUs (Intel Xeon).", "BoltzTraP2, band interpolation and search for valleys (11 atoms, 9 bands, 90 irreducible k-points): 2 s on 4 vCPUs (Intel Xeon).", "Together these used 6.1 vCPU-minutes."]}}